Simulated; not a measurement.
{"formula": "CsGdHgSe3", "space_group": "Cmcm", "property": "relaxed structure and ground state", "method": {"name": "BEEF-vdW", "program": "VASP 6.6.1", "in_general": "The crystal is relaxed with density functional theory in VASP, a plane-wave PAW code, using BEEF-vdW, a nonlocal van der Waals functional that was trained on molecules, solids and surfaces, with spin. DFT starts from a learned potential's guess (PET-MAD or PET-OMat) where that lies near the starting structure, and from the starting structure too where the guess goes far. A few collinear magnetic orders are tried wherever a moment survives, and the relaxation keeps the starting symmetry unless such an order lowers it. All this is at 0 K, for perfectly ordered crystals, without zero-point energy, spin–orbit coupling or a Hubbard U. VASP gives the energies, forces and stresses, and our own optimiser moves the atoms and the cell, with the stress corrected for the finite cutoff."}, "values": {"volume_Å3_per_atom": 34.16, "density_g_per_cm3": 5.9, "formation_energy_eV_per_atom": -1.232, "band_gap_eV": 1.14, "least_direct_gap_eV": 1.14, "magnetic_order": "antiferromagnetic", "net_spin_moment_μB_per_formula_unit": 0.0, "largest_atomic_spin_moment_μB": 6.88}, "structure": {"cell": {"a": 4.388, "b": 16.449, "c": 11.358}, "sites": [["Cs", "4c", 0, 0.2571, 0.25], ["Gd", "4a", 0, 0, 0], ["Hg", "4c", 0, 0.5471, 0.25], ["Se", "4c", 0, 0.9406, 0.25], ["Se", "8f", 0, 0.381, 0.5414]], "relaxed_in": "BEEF-vdW", "starting_structure": "a measured one from the Crystallography Open Database", "before_relaxation": {"space_group": "Cmcm", "cell": {"a": 4.276, "b": 15.877, "c": 11.114}, "sites": [["Cs", "4c", 0, 0.2566, 0.25], ["Gd", "4a", 0, 0, 0], ["Hg", "4c", 0, 0.546, 0.25], ["Se", "4c", 0, 0.9392, 0.25], ["Se", "8f", 0, 0.3772, 0.544]]}}, "measured": ["Measured at 153 K: a = 4.276 Å, b = 15.877 Å and c = 11.114 Å (Mitchell et al., Inorganic Chemistry, 2003; COD 4313801). The relaxed volume is 8.7% larger. In the measured cell, the relaxed fractional coordinates put every atom within 0.07 Å of its measured place."], "notes_on_the_results": {"notes": ["Relaxed CsGdHgSe₃: space group Cmcm, 12 atoms in the primitive cell, 34.16 Å³ per atom, 5.90 g/cm³", "Neighbours: Cs has 8 Se (2 at 3.73, 2 at 3.89 and 4 at 3.95 Å). Gd has 6 Se (4 at 2.98 and 2 at 3.00 Å) [GdSe₆ octahedron, angles 85 to 95°]. Hg has 4 Se (2 at 2.65 and 2 at 2.81 Å) [HgSe₄ tetrahedron, angles 103 to 127°]. Se1 has 2 Hg at 2.81 Å, 2 Gd at 3.00 Å and 2 Cs at 3.73 Å. Se2 has 1 Hg at 2.65 Å, 2 Gd at 2.98 Å and 3 Cs (1 at 3.89 and 2 at 3.95 Å). The shortest Gd–Hg distance is 3.67 Å.", "Formation energy: −1.232 eV per atom, from bcc Cs (space group Im-3m), hcp Gd (space group P6_3/mmc, antiferromagnetic in BEEF-vdW, unlike the real metal), fcc Hg (space group Fm-3m, not its usual form; BEEF-vdW hardly binds mercury, so this is a much expanded insulator, and not the metal) and trigonal Se (space group P3_121).", "Magnetism: antiferromagnetic, with no net moment. Spins are opposed in all of the Gd–Gd pairs at 4.39 Å and in all at 5.68 Å. The spins form alternating (112) layers, 3.4 Å apart. The pairs that Se bridges at over 140° are Gd–Se–Gd at 5.68 Å (142°), all opposed. The moments within atomic spheres, whose radii are about 0.4 of each atom's shortest bond and so grow with it, are Gd ±6.88 μB.", "This is the lowest state found from nine collinear starts. On the structure relaxed from parallel spins, rougher runs with fewer k-points give the states these energies in meV per Gd, by the share of Gd–Gd pairs that are opposed: this order (all at 4.39 Å, all at 5.68 Å and half at 8.51 Å), −5.2; all at 4.39 Å, half at 5.68 Å and half at 8.51 Å, −4.0; all at 4.39 Å, none at 5.68 Å and half at 8.51 Å, −3.6; none at 4.39 Å, all at 5.68 Å and all at 8.51 Å, −2.1; parallel, 0. With the full k-points, and relaxed only where that promised a gain, this state lies 4.7 meV per Gd below parallel spins. Relaxing this order promised next to no gain, so its structure is the one to which the parallel start relaxed. The list leaves out further states, from −1.9 up.", "Band gap (BEEF-vdW): 1.14 eV, direct. That is in the zone of the magnetic cell, which is twice as large as the crystal's primitive cell and folds its bands."]}, "run_times": {"this_calculation": ["VASP, BEEF-vdW single point, 8 runs (12 atoms, spin-polarised): from 3.0 min (20 k-points, light settings) to 18 min (48 k-points, light settings) on 16 vCPUs, summing to 54 min.", "VASP, BEEF-vdW single point, 8 runs (24 atoms, spin-polarised): from 4.6 min (24 k-points, light settings) to 19 min (40 k-points) on 32 vCPUs, summing to 64 min.", "The learned potential PET-OMat, finite-difference Hessian to precondition DFT's relaxation, 2 runs (12 atoms): 12 to 13 s each on 4 vCPUs (AMD EPYC).", "VASP, BEEF-vdW relaxation, 2 runs (12 atoms, spin-polarised, 3 steps): 8.9 min (20 k-points) and 18 min (24 k-points) on 16 vCPUs.", "VASP, BEEF-vdW single point with band energies (24 atoms, 40 k-points, bands at 103 k-points, spin-polarised): 99 min on 32 vCPUs (Intel Xeon).", "Together these used 108 vCPU-hours."]}}